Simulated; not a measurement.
{"formula": "Be2Si2As3P", "space_group": "C2", "property": "point defect", "of": {"defect": "Nb on Si's site"}, "method": {"name": "DD-RSH-CAM supercell at one k-point, with the atoms held where r²SCAN left them after a search in PBEsol, and corrected for its size", "program": "VASP 6.6.1, with our DFT code for the band gap and the permittivities, and pydefect 0.10.1 for the correction", "known_error": "Seventeen donors' levels were 0.19 eV from measured ones on average, but the six deeper than 0.1 eV were 0.4 off and the worst 1.7."}, "notes": ["Charges from +1 to −3 were calculated, in a supercell of 48 atoms whose images lie 9.9 Å apart. There, at one mean-value k-point, away from Γ, VASP relaxed 22 defect structures with PBEsol, and then, with r²SCAN, the best at each charge that the defect held. A relaxation stops, often at its first step in the second functional, once it is predicted to gain under 4 meV more in the first or 8 meV in the second, and that gain is counted. One that runs out of steps may have up to 50 meV left. The size correction (after Kumagai and Oba) uses a static permittivity of 10.3 to 10.7 by axis.", "VASP then ran DD-RSH-CAM on three of the defect's structures and on the perfect cell, with the atoms held. Those are the states that were stable in r²SCAN or might become so, with any other spin that lay lowest in PBEsol but that neither of the two could hold, and the hybrid hasn't tested any other charge. The valence-band top is the perfect cell's highest level, moved by r²SCAN's step from its k-point to the true top, and the gap of 1.7 eV is DD-RSH-CAM's by our DFT code. DD-RSH-CAM's share of exact exchange falls from 100% at short range to 11% at long range, which is the inverse of the crystal's electronic permittivity, and is half way between at 0.4 Å.", "Where Nb has a partly filled d or f shell, its levels are less sure, since its structures and spins come from semilocal functionals, and a hybrid too can misplace such a shell.", "Each charge's spin was chosen at a k-point that splits degenerate levels, and in PBEsol unless another came close there, so a higher one may be the true one. Only the nearest neighbours are listed, so longer bonds may be left out.", "The remaining notes are on the crystal's structure and ground state.", "The gap in r²SCAN is typically 20 to 30% too narrow, by our tests."], "values": {"host_band_gap_eV": 1.65, "stable_charges": [1, 0, -1], "transition_levels": [{"charges": "+1/0", "above_valence_band_eV": 0.35, "below_conduction_band_eV": 1.3}, {"charges": "0/-1", "above_valence_band_eV": 1.17, "below_conduction_band_eV": 0.48}]}, "structure": {"cell": {"a": 11.766, "b": 5.283, "c": 5.275, "beta": 116.52}, "sites": [["Be", "4c", 0.1219, 0, 0.8638], ["Si", "4c", 0.1232, 0.5138, 0.379], ["As", "2a", 0, 0.2419, 0], ["As", "4c", 0.25, 0.2577, 0.7682], ["P", "2b", 0, 0.7697, 0.5]], "relaxed_in": "r²SCAN", "starting_structure": "a calculated one from the Open Quantum Materials Database"}, "ground_state": {"method": "r²SCAN", "program": "our DFT code", "energy_above_hull_meV_per_atom": 4, "magnetic_order": "none"}, "notes_on_the_results": {"notes": ["As the Fermi level rises through the gap, the defect's charge goes from +1 to 0, then −1. (+1/0) lies 0.35 eV above the valence-band top and 1.30 eV below the conduction-band bottom. (0/−1) lies 1.17 eV above the valence-band top and 0.48 eV below the conduction-band bottom.", "Counting from the valence-band top, the study from r²SCAN's energies, in HSE06's gap of 1.6 eV, has (+1/0) at 0.47 eV; (0/−1) at 1.24 eV. That puts (+1/0) 1.13 eV and (0/−1) 0.36 eV below HSE06's conduction-band bottom.", "At a charge of +1, it has 1 P at 2.41 Å and 3 As at 2.48 Å, where Si had 1 P at 2.27 Å and 3 As at 2.35 Å. At a charge of 0, with one unpaired electron and 82% of the atoms' spin on one Nb, it has 1 P at 2.41 Å and 3 As at 2.48 Å, where Si had 1 P at 2.27 Å and 3 As at 2.35 Å. At a charge of −1, with two unpaired electrons and 85% of the atoms' spin on one Nb, it has 1 P at 2.43 Å and 3 As at 2.51 Å, where Si had 1 P at 2.27 Å and 3 As at 2.35 Å."]}, "run_times": {"this_property": ["Our DFT code, r²SCAN DFPT permittivity and Born charges with their ground state (8 atoms, 147 k-points, 9×9×9 k-mesh for the density and further k-points of its own for the field's response): 72 s on 16 vCPUs (AMD EPYC).", "Our DFT code, RPA@r²SCAN dielectric matrix at one q-point with its ground state (8 atoms, 6 k-points, 1,317 empty bands, 150 eV screening cutoff): 24 s on 16 vCPUs (AMD EPYC).", "Our DFT code, DD-RSH-CAM single point (8 atoms, 5×5×5 k-mesh): 69 s on 16 vCPUs (AMD EPYC).", "Our DFT code, DD-RSH-CAM's screened stand-in single point with band energies (8 atoms, 5×5×5 k-mesh, bands at 1 k-point): 81 s on 16 vCPUs (AMD EPYC).", "Our DFT code, r²SCAN single point (8 atoms, 60 k-points): 9 s on 4 vCPUs (AMD EPYC).", "Our DFT code, HSE06 single point with band energies, 2 runs (8 atoms, 5×5×5 k-mesh, bands at 1 k-point): 63 to 67 s each on 16 vCPUs (AMD EPYC).", "Our DFT code, r²SCAN single point with band energies (8 atoms, 128 k-points, bands at 4 k-points): 13 s on 4 vCPUs (AMD EPYC).", "Our DFT code, r²SCAN DFPT Γ-point phonons, permittivity and Born charges with their ground state (8 atoms, 147 k-points, 9×9×9 k-mesh for the density and further k-points of its own for the field's response): 96 s on 16 vCPUs (AMD EPYC).", "pydefect, finite-size charge corrections, 27 runs: 2 to 4 s each on 4 vCPUs, summing to 64 s.", "Its runs, timed or not, include those on the perfect crystal, and the semilocal search for the defect's structures."]}}